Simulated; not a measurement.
{"formula": "C8H7N9O8", "space_group": "P-1", "property": "relaxed structure and formation energy", "method": {"name": "r²SCAN+rVV10", "program": "dft", "known_error": "On molecular and organic crystals with hydrogen in our tests, none with a Hubbard U, it put 14 formation energies 0.1 eV per atom below their measured enthalpies, and made volumes 5% too small, on average. Its competing phases and elements may have used any of our builds. Put on one zero, their energies agreed within 0.13 meV per atom in nine of ten, but about one magnetic run in fifty ended in another state."}, "notes": ["The hull is built from a list of measured and predicted phases of these elements, in the same method. Most of those were relaxed by a learned potential and then loosely by DFT, which in a few left the potential's cell as it was.", "The formation energy leaves out zero-point energy, which matters with so much hydrogen.", "The cohesive energy is relative to free atoms, and not to free molecules.", "An organic compound can lie far above the hull and still keep, since its bonds change only over high barriers.", "The groups are judged by their atoms' distances, and leave out bonds to metals.", "A label such as C1 counts that element's sites, in the structure's order.", "The formation energy is relative to graphite, H₂ molecules, O₂ molecules and N₂ molecules.", "Our list of phases has no other structure of this formula, so none was compared.", "In a crystal of molecules, the gap in r²SCAN+rVV10 was typically 35 to 45% narrower than by G₀W₀ in our tests."], "values": {"formation_energy_eV_per_atom": -0.027, "energy_above_hull_meV_per_atom": 663, "cohesive_energy_eV_per_atom": 4.53, "band_gap_eV": 2.96, "gap_is_direct": false, "least_direct_gap_eV": 2.99, "density_g_per_cm3": 1.83, "volume_Å3_per_atom": 10.11, "magnetic_order": "none", "covalent_groups_of_non_metals_per_formula_unit": {"C8H7N9O8": 1}, "dimensions_of_bonding": 0, "is_polar": false, "nearest_neighbours_Å": {"C–H": 1.08, "O–N": 1.22, "C–N": 1.31, "N–N": 1.35, "C–C": 1.38}, "neighbours": {"C1": "3 H at 1.09 Å and 1 N at 1.46 Å", "C2 and C8": "1 H at 1.08 Å, 1 N at 1.32 to 1.35 Å and 1 C at 1.38 to 1.40 Å (N–C–C 106 to 110°)", "C3 and C4": "2 C at 1.38 to 1.41 Å and 1 N at 1.41 to 1.42 Å", "C5 and C7": "2 N at 1.31 to 1.46 Å and 1 C at 1.39 to 1.41 Å", "C6": "2 H at 1.08 and 1.09 Å (110° apart) and 2 N at 1.43 and 1.46 Å (N–C–N 112°)", "H1, H2, H3, H4, H5, H6 and H7": "1 C at 1.08 to 1.09 Å", "O1, O2, O3, O4, O5, O6, O7 and O8": "1 N at 1.22 to 1.23 Å", "N1, N2 and N6": "2 O at 1.22 to 1.23 Å (124 to 127° apart) and 1 C at 1.41 to 1.46 Å", "N3, N5 and N9": "1 N at 1.35 to 1.37 Å and 2 C at 1.35 to 1.46 Å", "N4": "2 O at 1.23 Å and 1 N at 1.35 Å", "N7 and N8": "1 C at 1.31 to 1.32 Å and 1 N at 1.35 to 1.37 Å (C–N–N 104 to 106°)"}, "lowest_mixture_of_other_formulas": [{"formula": "C3H3O3N3", "space_group": "C2/c", "share_of_atoms": 0.875, "formation_energy_eV_per_atom": -0.711, "structure_is_from": "the Materials Project"}, {"formula": "N2", "space_group": "P4_2/mnm", "share_of_atoms": 0.062, "formation_energy_eV_per_atom": -0.047, "structure_is_from": "the Materials Project"}, {"formula": "CO2", "space_group": "Pa-3", "share_of_atoms": 0.047, "formation_energy_eV_per_atom": -1.384, "structure_is_from": "the Materials Project"}, {"formula": "C", "share_of_atoms": 0.016}], "energy_above_that_mixture_meV_per_atom": 663}, "structure": {"cell": {"a": 8.448, "b": 9.248, "c": 9.543, "alpha": 113.62, "beta": 105.79, "gamma": 92.59}, "sites": [["C", "2i", 0.117, 0.2136, 0.4853], ["C", "2i", 0.2265, 0.8551, 0.1058], ["C", "2i", 0.2378, 0.8987, 0.9863], ["C", "2i", 0.238, 0.5743, 0.2382], ["C", "2i", 0.3269, 0.7903, 0.9015], ["C", "2i", 0.3449, 0.3101, 0.7578], ["C", "2i", 0.3401, 0.649, 0.1852], ["C", "2i", 0.345, 0.5123, 0.3323], ["H", "2i", -0.0005, 0.1357, 0.451], ["H", "2i", 0.102, 0.338, 0.5411], ["H", "2i", 0.1537, 0.192, 0.3782], ["H", "2i", 0.173, 0.9053, 0.2016], ["H", "2i", 0.2753, 0.408, 0.7879], ["H", "2i", 0.3142, 0.4475, 0.396], ["H", "2i", 0.3681, 0.2655, 0.8494], ["O", "2i", 0.0119, 0.3625, 0.8624], ["O", "2i", -0.0038, 0.4749, 0.2517], ["O", "2i", 0.133, 0.1295, 0.0688], ["O", "2i", 0.205, 0.9334, 0.4308], ["O", "2i", 0.2067, 0.0541, 0.8522], ["O", "2i", 0.2493, 0.7242, 0.6327], ["O", "2i", 0.4232, 0.0285, 0.6477], ["O", "2i", 0.4864, 0.1975, 0.2285], ["N", "2i", 0.0637, 0.5617, 0.2069], ["N", "2i", 0.1878, 0.0363, 0.968], ["N", "2i", 0.2465, 0.1868, 0.6041], ["N", "2i", 0.2948, 0.0419, 0.5587], ["N", "2i", 0.306, 0.729, 0.0869], ["N", "2i", 0.3667, 0.7723, 0.7565], ["N", "2i", 0.3711, 0.6883, 0.9622], ["N", "2i", 0.4996, 0.4547, 0.6627], ["N", "2i", 0.5042, 0.3724, 0.7531]], "relaxed_in": "r²SCAN+rVV10", "before_relaxation": {"source": "a measured one from the Crystallography Open Database", "space_group": "P-1", "cell": {"a": 8.562, "b": 9.399, "c": 9.788, "alpha": 113.28, "beta": 106.07, "gamma": 92.27}, "sites": [["C", "2i", 0.1188, 0.2185, 0.4895], ["C", "2i", 0.2385, 0.8587, 0.1119], ["C", "2i", 0.2439, 0.8967, 0.9923], ["C", "2i", 0.2473, 0.5784, 0.2399], ["C", "2i", 0.3233, 0.7854, 0.905], ["C", "2i", 0.3419, 0.3056, 0.7546], ["C", "2i", 0.3457, 0.6504, 0.1887], ["C", "2i", 0.3522, 0.5194, 0.3336], ["H", "2i", 0.02, 0.151, 0.459], ["H", "2i", 0.115, 0.333, 0.54], ["H", "2i", 0.156, 0.206, 0.409], ["H", "2i", 0.199, 0.905, 0.199], ["H", "2i", 0.285, 0.396, 0.782], ["H", "2i", 0.325, 0.463, 0.389], ["H", "2i", 0.365, 0.264, 0.834], ["O", "2i", 0.002, 0.3605, 0.8616], ["O", "2i", 0.0072, 0.4793, 0.25], ["O", "2i", 0.1389, 0.1247, 0.0708], ["O", "2i", 0.2042, 0.9408, 0.4323], ["O", "2i", 0.2069, 0.0474, 0.8576], ["O", "2i", 0.2412, 0.7123, 0.6407], ["O", "2i", 0.4156, 0.0281, 0.6462], ["O", "2i", 0.4993, 0.199, 0.2263], ["N", "2i", 0.0724, 0.5649, 0.207], ["N", "2i", 0.1921, 0.0329, 0.9718], ["N", "2i", 0.2439, 0.1871, 0.605], ["N", "2i", 0.2915, 0.0439, 0.5589], ["N", "2i", 0.3107, 0.73, 0.0911], ["N", "2i", 0.3569, 0.7653, 0.7618], ["N", "2i", 0.366, 0.6826, 0.9628], ["N", "2i", 0.4929, 0.4484, 0.6593], ["N", "2i", 0.4997, 0.3672, 0.7493]]}}, "measured": ["Measured at 173 K: a = 8.562 Å, b = 9.399 Å, c = 9.788 Å, α = 113.28°, β = 106.07° and γ = 92.27° (New J. Chem., 2016; COD 7055509). The relaxed volume is 5.6% smaller. In the measured cell, the relaxed fractional coordinates put every atom but H within 0.19 Å of its measured place, and every H within 0.28 Å. A measured place of H is often rough, above all where it was found with X-rays, which hardly see H and put it too near the atom that it is bonded to."], "notes_on_the_results": {"notes": ["DFT reaches this structure both by itself and after a learned potential has taken the relaxation's first steps. No distortion of lower symmetry was looked for, except any that an order of spins or orbitals brings, so the crystal may be unstable against one.", "Its volume ends 6% smaller than in the measured structure from which it began. The calculation leaves out thermal and zero-point expansion.", "The strongest bonds, judged by their lengths, form separate C₈H₇O₈N₉ groups, and the shortest contact between those is H–O at 2.04 Å. Between atoms other than H it is O–O at 2.81 Å.", "No moments survive from a start with parallel spins.", "The band gap is indirect, from the zone-boundary point k = (0.5, −0.5, 0) to the zone-boundary point k = (0.5, 0, −0.5). The least direct gap lies at a point near k = (−0.49, 0.36, 0.14). Here k is in the reciprocal axes of the conventional cell."]}, "run_times": {"relaxation_and_ground_state": ["The learned potential PET-MAD, first guess at the structure, which DFT may not use (64 atoms): 55 s on 4 vCPUs (AMD EPYC).", "r²SCAN+rVV10 single point, 2 runs (64 atoms, 18 k-points, spin-polarised): 29 to 36 s each on 16 vCPUs (Intel Xeon).", "r²SCAN+rVV10 relaxation, 4 runs (64 atoms): from 20 s (12 k-points, 5 steps) to 43 s (18 k-points, 16 steps) on 16 vCPUs, summing to 1.8 min.", "r²SCAN+rVV10 single point with band energies, 2 runs (64 atoms, 18 k-points): 34 s (bands at 45 k-points) and 47 s (bands at 76 k-points) on 16 vCPUs (Intel Xeon).", "Together these used 71 vCPU-minutes."]}}